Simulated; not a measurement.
{"formula": "CsEr2Ag3Te5", "space_group": "Cmcm", "property": "lattice thermal conductivity", "of": {"temperature_K": 300}, "method": {"name": "the phonons' Boltzmann equation with three-phonon, four-phonon and isotope scattering, and wave-like tunnelling between branches, on forces from r²SCAN+rVV10", "program": "Our DFT code, phono3py 4.13 and FourPhonon 1.3, with our own scripts for the force constants", "known_error": "In our test of r²SCAN near 300 K on 7 crystals with such strongly damped phonons, it was typically a factor of 1.4 from the measured value, and mostly too low."}, "notes": ["The conductivity is a mean over directions, for the perfect lattice as it is at 0 K, whether or not that survives to this temperature.", "The force constants were fitted to the forces in 64 randomly displaced supercells, with Born charges found by perturbation theory in our DFT code with r²SCAN.", "The strongest bonds set the cubic forces' share, which says little of a loosely held atom.", "The carriers' medians are weighted by the heat that each mode carries, and that of the free path needn't be the product of the other two. These medians follow whichever modes still carry the heat, so more scattering can raise them.", "Branches are counted from the lowest at each wavevector.", "The phonons' mesh has 270 wavevectors, and a listed mode's share of the heat is that of all its equivalent wavevectors together. The modes nearest Γ also stand for the longer waves that the mesh misses, so their shares, and those of the lowest frequencies, depend on the mesh.", "Tunnelling between branches is in the conductivity, and is left out of the shares of the heat and of the medians.", "The 4f levels of Er, which scatter phonons and hold heat in a real crystal, are left out.", "An element's sites are numbered in the order in which the structure lists them.", "Wavevectors q are in the reciprocal axes of the conventional cell.", "Our tests of these vibrations against measurement had no crystal with a partly filled 4f shell in the core.", "The values leave out spin–orbit coupling.", "The remaining notes are on the crystal's structure and ground state.", "Er is calculated as trivalent, with its 4f electrons held in the core, so their moment and levels are left out. Its PAW file is pslibrary's, regenerated with an added f projector that was set by agreement with VASP.", "r²SCAN+rVV10 puts Cu's and Ag's filled d levels too high, so such a compound's gap is typically 0.6 to 1.1 eV too narrow, and can close.", "With spin–orbit coupling a gap in r²SCAN+rVV10 is usually too narrow, so it needn't be nearer the real one than the gap without.", "The ground state's values with spin–orbit coupling are our DFT code's without it, plus the changes that VASP finds in r²SCAN, since our DFT code can't add it with our PAW files that hold 4f electrons in the core."], "caution": "Some of these results are doubtful; see the notes after them.", "structure": {"cell": {"a": 4.497, "b": 16.239, "c": 18.397}, "sites": [["Cs", "4c", 0, 0.0558, 0.25], ["Ag", "4c", 0, 0.3403, 0.25], ["Ag", "8f", 0, 0.4194, 0.5355], ["Er", "8f", 0, 0.1935, 0.5947], ["Te", "4c", 0, 0.7425, 0.25], ["Te", "8f", 0, 0.1774, 0.0706], ["Te", "8f", 0, 0.4334, 0.1187]], "relaxed_in": "r²SCAN+rVV10", "starting_structure": "a measured one from the Crystallography Open Database"}, "values": {"conductivity_W_per_m_K": 0.72, "conductivity_by_axis_W_per_m_K": {"a": 0.92, "b": 0.56, "c": 0.68}, "isotopically_pure_conductivity_W_per_m_K": 0.72, "conductivity_in_100_nm_grains_W_per_m_K": 0.56, "conductivity_by_axis_within_one_100_nm_grain_W_per_m_K": {"a": 0.72, "b": 0.43, "c": 0.54}, "frequency_below_which_heat_is_carried_in_100_nm_grains_cm-1": {"50%": 24, "90%": 64}, "percent_of_heat_by_the_lowest_three_branches_in_100_nm_grains": 51, "lattice_thermal_diffusivity_mm2_per_s": 0.54, "isochoric_heat_capacity_MJ_per_m3_K": 1.33, "heat_carriers": {"median_free_path_nm": 29, "median_speed_km_per_s": 1.4, "median_lifetime_ps": 15, "percent_of_heat_capacity_that_carries_half_the_heat": 0.42}, "frequency_below_which_heat_is_carried_cm-1": {"50%": 21, "90%": 57}, "percent_of_heat_by_frequency_cm-1": {"0 to 10": 12, "10 to 20": 36, "20 to 30": 25, "30 to 40": 10, "40 to 50": 5, "50 to 60": 4, "60 to 70": 4, "70 to 80": 2, "over 80": 4}, "percent_of_heat_by_branch": {"1": 26, "2": 19, "3": 15, "4": 5, "5": 11, "6": 1, "7 to 66": 21}, "modes_that_carry_the_most_heat": [{"branch": 3, "at": "q = (1/15, 0, 0)", "equivalent_wavevectors": 2, "frequency_cm-1": 16, "speed_km_per_s": 3.1, "lifetime_ps": 44, "percent_of_heat": 5.0}, {"branch": 2, "at": "q = (1/15, 0, 0)", "equivalent_wavevectors": 2, "frequency_cm-1": 8, "speed_km_per_s": 1.6, "lifetime_ps": 150, "percent_of_heat": 4.5}, {"branch": 5, "at": "q = (1/15, 0, 1/3)", "equivalent_wavevectors": 4, "frequency_cm-1": 23, "speed_km_per_s": 2.7, "lifetime_ps": 23, "percent_of_heat": 4.4}, {"branch": 1, "at": "q = (1/15, 1/3, 0)", "equivalent_wavevectors": 4, "frequency_cm-1": 12, "speed_km_per_s": 1.4, "lifetime_ps": 80, "percent_of_heat": 4.4}, {"branch": 1, "at": "q = (0, 0, 1/3)", "equivalent_wavevectors": 2, "frequency_cm-1": 9, "speed_km_per_s": 1.5, "lifetime_ps": 100, "percent_of_heat": 3.8}, {"branch": 1, "at": "q = (1/15, 1/3, 1/3)", "equivalent_wavevectors": 8, "frequency_cm-1": 15, "speed_km_per_s": 1.3, "lifetime_ps": 39, "percent_of_heat": 3.4}, {"branch": 3, "at": "q = (0, 1/3, 0)", "equivalent_wavevectors": 2, "frequency_cm-1": 19, "speed_km_per_s": 2.7, "lifetime_ps": 22, "percent_of_heat": 3.0}, {"branch": 5, "at": "q = (0, 1/3, 1/3)", "equivalent_wavevectors": 4, "frequency_cm-1": 26, "speed_km_per_s": 2.5, "lifetime_ps": 12, "percent_of_heat": 2.0}], "heat_capacity_weighted_anharmonic_linewidth_percent_of_frequency": 5.6, "cubic_forces_at_classical_thermal_displacements_percent_of_harmonic": 25, "four_phonon_percent_of_heat_carrying_phonons_scattering": 14, "tunnelling_percent_of_conductivity": 25}, "ground_state": {"method": "r²SCAN+rVV10", "program": "our DFT code", "energy_above_hull_meV_per_atom": 0, "magnetic_order_without_4f_moments": "none"}, "notes_on_the_results": {"notes": ["The conductivity would be 13% higher without four-phonon scattering, and unchanged in the relaxation-time approximation.", "Our own correction for the longest sound waves, which phono3py's mesh samples poorly, gives 13% of the conductivity.", "The grains' walls are taken to scatter every phonon. The conductivity in grains includes 0.18 W/(m K) of tunnelling, which was calculated again with the walls' scattering added to the modes' widths. The values by axis within one grain include tunnelling.", "Tunnelling isn't calculated again for the mean values without four-phonon scattering and with one isotope of each element, but is held at 0.18 W/(m K).", "By the fitted force constants, the lowest optical mode at Γ is 24 cm⁻¹, moving the atoms mostly along a, with 45% of its kinetic energy on Te (24% on Te2 and 21% on Te3), 32% on Er and 23% on Ag (23% on Ag2); and the lowest mode of the waves that double the cell, at q = (0, 0, 1/2), is 14 cm⁻¹, moving the atoms mostly along a, with 44% of its kinetic energy on Te (18% on Te3 and 18% on Te2), 25% on Er and 23% on Ag (16% on Ag2). Under 40 cm⁻¹ the fit can be off by tens of cm⁻¹, and can hide a weak instability. A mode can be low because its atoms are heavy, so these shares needn't show which atom is held most loosely.", "At 300 K its phonons are strongly damped. Heat then also shifts their frequencies, which is left out, and can change the value by a third or more.", "A separate calculation of its harmonic spectrum, by frozen waves, found no imaginary mode at its own wavevectors.", "The remaining notes are on the crystal's structure and ground state.", "The ground state's band edges weren't searched for again with spin–orbit coupling, so its gap with that may be too wide."]}, "run_times": {"this_property": ["Drawing of randomly displaced supercells: 2 s on 4 vCPUs (Intel Xeon).", "Our DFT code, r²SCAN+rVV10 single point, 68 runs: from 17 s (66 atoms, 4 k-points) to 5.4 min (110 atoms, 12 k-points) on 16 vCPUs, summing to 58 min.", "Our DFT code, r²SCAN DFPT permittivity and Born charges with their ground state (22 atoms, 40 k-points, 144-point k-mesh for the field's response in a reduced basis): 22 min on 16 vCPUs (Intel Xeon).", "phono3py and FourPhonon, phonon Boltzmann transport with three-phonon scattering and randomly sampled four-phonon processes, after a fit of force constants to given forces (22 atoms, 270 three-phonon q-points): 5.2 min on 16 vCPUs (AMD EPYC).", "Together these used 23 vCPU-hours."]}}